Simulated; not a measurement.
{"formula": "Y3Sc", "space_group": "Cmcm", "property": "orbital make-up of the electronic states", "method": {"name": "r²SCAN, with Löwdin's projections of the states", "program": "our DFT code", "known_error": "In our tests on 61 crystals, our DFT code and VASP agreed within 0.05 eV on a centre and 1 point on a share nine times in ten, but another choice of orbitals often changes a share by 10 to 60% of itself, and typically moves a centre by 0.1 eV, or by 0.3 for an early metal's d and 0.7 for a metal's p."}, "notes": ["Our DFT code projects the states on free atoms' orbitals, made orthogonal by Löwdin's method, and our own script averages over energy, so counts and shares are approximate.", "A shell's centre is the mean energy of the middle 80% of its filled states, over all its element's atoms, and its marks are the means around their 10% and 90% points. Its count includes its share of the bonds, so a formally empty shell has one too.", "Energies are from the Fermi level, and states are counted down to −17 eV. A shell may have gaps between its marks, so its centre is a mean and needn't be a level. Weight in a distant band can pull a mark far out, and the centre too.", "Densities of states are of both spins, and are converged to about 5%, except beside narrow peaks and in dips. Those at the Fermi level are averaged over about 0.1 eV, so beside a steep edge they take in its tail.", "The rest of the states lies in shells that aren't named, such as most elements' outer s, or in no orbital, as between the atoms. Most metals' empty p shells aren't projected on, so their neighbours' counts and shares take in part of that weight.", "The d shells of Y and Sc are wide enough to take in part of the neighbours' states, so their weight in the filled states and at the Fermi level can be too high.", "The remaining notes are on the crystal's structure and ground state.", "r²SCAN can give a metal moments that are too large, or that the real one lacks, and can choose the wrong order."], "caution": "The crystal's structure or ground state is in some doubt; see the notes after the results.", "values": {"filled_shells": {"Y 4d": {"electrons_per_atom": 2.1, "centre_eV": -1.02, "lower_mark_eV": -2.1, "upper_mark_eV": -0.3}, "Sc 3d": {"electrons_per_atom": 1.7, "centre_eV": -0.83, "lower_mark_eV": -1.9, "upper_mark_eV": -0.2}}, "states_at_the_fermi_level_per_eV_per_atom": 0.88, "mean_states_per_eV_per_atom_in_ranges_from_the_fermi_level": {"−1.5 to 0 eV": 1.22, "−0.3 to 0 eV": 0.89, "0 to 0.3 eV": 0.85, "0 to 1.5 eV": 1.6}, "shares_at_the_fermi_level_percent": {"Y 4d": 66, "Sc 3d": 22, "the rest": 11}, "states_at_the_fermi_level_per_eV_per_atom_of_its_element": {"Y 4d": 0.78, "Sc 3d": 0.79}}, "structure": {"cell": {"a": 7.124, "b": 12.324, "c": 5.735}, "sites": [["Y", "4c", 0, 0.083, 0.25], ["Y", "8g", 0.2465, 0.3357, 0.25], ["Sc", "4c", 0, 0.5806, 0.25]], "relaxed_in": "r²SCAN", "starting_structure": "a calculated one from the Alexandria database"}, "ground_state": {"method": "r²SCAN", "program": "our DFT code", "energy_above_hull_meV_per_atom": 33, "magnetic_order": "ferromagnetic"}, "notes_on_the_results": {"notes": ["Within 1.5 eV of the Fermi level the density of states, per eV and atom and averaged over about 0.1 eV, is highest (2.28) at +1.35 eV. Within 1.5 eV of the Fermi level it is lowest (0.83) at +0.15 eV.", "The remaining notes are on the crystal's structure and ground state.", "Another structure of this formula, one built by analogy with a form of Ho₃Sc, in space group P6_3/mmc, lies 10 meV per atom below the crystal."]}, "run_times": {"this_property": ["Our DFT code, r²SCAN single point with density of states (8 atoms, 6×6×6 k-mesh, 1,452-point k-mesh for the density of states, spin-polarised): 56 s on 16 vCPUs (Intel Xeon)."]}}